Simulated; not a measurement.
{"material": "amorphous SiO₂/largely crystalline HfO₂ with an oxide layer of 50% Dy and 50% Ga", "family": "dipole layers between amorphous silica and largely crystalline hafnia", "design": {"dopant": "Ga", "codopant": "Dy", "share": 50}, "added_cations_1e14_per_cm2": {"Dy": 3.63, "Ga": 3.63}, "method": "Learned potentials made this structure. NEP89 quenched the two films, and PET-MAD relaxed them, and then, with every mass set to 25 u, melted the middle of the stack at 5000 K, held it at 3200 K for 4.5 ps, cooled it to 1400 K in 9 ps and then to 100 K, and relaxed it. r²SCAN in our DFT code at 500 eV (PAW, Γ point, dipole correction) then relaxed it for up to 12 steps, towards 0.12 eV/Å. Atoms tagged 0 stayed where the potentials put them, and those tagged 2 moved as one body. The undoped stacks' and crystalline oxides' values were calculated beforehand in our DFT code, with the same PAW files. A threshold shift is the vacuum step of a blank, which is the same stack with a layer of HfO₂, less this stack's. The learned potential is poor for open 4f shells, so it melted Y in place of Dy, and only the DFT relaxation tells the two apart. There Dy is trivalent, with its 4f electrons held in the core, so their levels are left out of the gap.", "check_against_measurements": "This method missed its check: for six elements, differences between mean shifts were 0.32 V off, where 0.25 was allowed and predicting no change gives 0.44. That supports a large change's direction, and not its size. The other quantities are unchecked. Measured with Dy alone, in other stacks: about −0.25 V from a 1 nm cap, of which an unknown share reached the interface (Van Elshocht et al., Journal of Vacuum Science and Technology B 27, 209, 2009). No measured shift was compared for Ga.", "limits": "There is no silicon channel, gate metal or fixed charge, and the layer was put at the interface by hand. The potentials have no explicit long-range electrostatics. PET-MAD's energies favour large dipoles more than r²SCAN's do, so it probably exaggerates differences between layers. The slab's free faces can set its gap. The melt's height is fixed by an assumed volume for each oxide, which the added thickness mostly repeats.", "note": "This is one small glass. Its step scatters from glass to glass by 0.6 to 1.2 V, depending on the layer, so only the mean of many is a prediction. A state's shares are as our DFT code divides it among the atoms, and another division would give other shares.", "caution": "Some of these results are doubtful; see the notes after them.", "zero_of_the_shifts": "The blank only adds HfO₂ to HfO₂, which should shift nothing, yet its vacuum step lies 0.26 ± 0.05 V from that of the stack with no layer, for an unknown cause. So the zero of these shifts is unsure by about that much, and those from the blank were mostly more negative than the measured ones. This layer's mean shift is negative from the blank and positive from the stack with no layer, so the calculation doesn't show which way it moves a threshold.", "threshold_shift_of_all_cells_V": {"mean": -0.204, "standard_error": 0.069, "cells": 127, "mean_from_the_stack_with_no_layer": 0.061}, "r2SCAN": {"vacuum_step_hafnia_less_silica_eV": -2.358, "slab_gap_eV": 3.735, "highest_filled_state_shares": {"O": 0.95, "Si": 0.04, "Hf": 0.0, "Ga": 0.0, "Dy": 0.0}, "lowest_empty_state_shares": {"O": 0.4, "Si": 0.0, "Hf": 0.59, "Ga": 0.01, "Dy": 0.0}, "threshold_shift_V": 1.36, "largest_force_left_eV_per_angstrom": 1.388, "dopants": {"Dy": {"effective_coordination_number": 5.26, "oxygen_bond_angstrom": 2.261, "share_of_its_oxygens_on_Si": 0.32, "share_of_its_oxygens_on_Hf": 0.58}, "Ga": {"effective_coordination_number": 4.02, "oxygen_bond_angstrom": 1.855, "share_of_its_oxygens_on_Si": 0.47, "share_of_its_oxygens_on_Hf": 0.41}}, "Si_O_Si_bridges": 45, "oxygens_on_one_Si": 8, "O_O_bonds": 0}, "structure_from_the_learned_potentials": {"cell_angstrom": [10.5, 10.5, 29.0], "elements": "O O Si Si Si Si O Si O O O Si O O O O O O O O Si Si Si Si O O O O O O O Si O O O O O O Si O Si O O O Si Si Si Si O O Si Si Si O O O Si O O O O O O Si Si Si O O O O O O Hf O O O Hf O Hf O O Hf Hf O Hf O O O O Hf O Hf Hf O O O O O O O O O O O O O O O O Hf O O Hf Hf O Hf O O O O Hf Hf Hf O Hf Hf Hf Hf O O O O O O Hf O O O O Hf Hf O O Hf O O Ga O O O Ga O Dy O O Dy Dy O Ga Ga O O O Dy", "tags": "01000011111001110101001001000010001001101101101111101111101100010011000011211122222122212221112211222121211111121222211212121221121122211211212111111111111111111111", "positions_angstrom": [[1.488, 1.186, 7.155], [3.97, 1.344, 10.341], [5.208, 3.607, 6.499], [2.001, 6.512, 8.72], [0.108, 1.765, 7.849], [2.524, 10.424, 6.929], [10.201, 4.165, 11.116], [7.762, 1.447, 12.018], [2.209, 5.542, 11.863], [4.064, 4.11, 12.89], [6.239, 1.558, 12.503], [10.142, 4.735, 8.149], [2.964, 9.984, 8.448], [10.168, 9.608, 10.373], [4.666, 9.289, 10.157], [8.628, 1.369, 13.489], [0.076, 7.246, 5.355], [0.879, 7.896, 12.101], [6.92, 10.474, 6.367], [5.698, 2.318, 14.965], [5.449, 0.636, 6.701], [6.545, 5.991, 6.64], [2.197, 7.119, 11.609], [3.738, 6.014, 6.364], [5.057, 3.62, 8.115], [8.304, 2.72, 11.279], [7.717, 6.801, 5.884], [5.443, 2.107, 6.022], [2.614, 6.814, 5.531], [1.752, 9.341, 5.997], [2.302, 7.335, 10.024], [5.653, 4.68, 9.178], [9.348, 0.839, 7.34], [1.266, 7.563, 7.724], [10.345, 10.0, 13.073], [9.539, 5.99, 7.328], [3.376, 6.123, 7.949], [3.823, 1.306, 13.53], [8.403, 4.267, 10.682], [9.103, 8.836, 6.47], [5.434, 1.132, 13.826], [0.372, 1.993, 9.491], [10.342, 3.314, 7.369], [0.389, 1.828, 12.155], [7.438, 7.015, 11.819], [9.23, 7.217, 6.284], [3.338, 4.416, 11.49], [10.266, 1.077, 13.437], [4.269, 4.83, 10.219], [8.91, 4.484, 9.141], [0.571, 2.861, 10.901], [4.172, 0.146, 9.326], [4.845, 8.442, 11.501], [8.135, 5.571, 11.735], [8.211, 8.063, 10.864], [5.876, 7.18, 11.357], [0.608, 9.469, 11.724], [7.96, 9.428, 8.564], [2.263, 3.084, 11.21], [7.9, 0.162, 11.044], [6.523, 4.466, 6.073], [3.907, 4.44, 5.936], [3.986, 0.092, 6.181], [8.543, 9.463, 10.141], [1.427, 7.761, 6.107], [8.323, 10.082, 7.138], [6.744, 4.194, 10.225], [7.106, 0.444, 17.963], [5.176, 6.732, 6.174], [1.083, 5.178, 8.76], [6.45, 5.825, 8.291], [5.37, 0.556, 8.321], [7.348, 1.743, 19.535], [5.763, 5.494, 19.893], [7.446, 4.106, 21.822], [9.104, 8.032, 19.779], [5.639, 9.51, 18.423], [2.028, 8.054, 16.321], [7.447, 7.887, 23.201], [0.451, 6.64, 21.62], [3.946, 4.112, 21.832], [5.697, 5.222, 22.106], [3.944, 7.89, 23.207], [9.21, 5.477, 19.894], [5.697, 10.478, 22.114], [0.446, 4.111, 21.832], [9.196, 1.341, 23.594], [3.946, 0.243, 18.009], [2.195, 1.346, 23.602], [3.946, 2.642, 23.225], [5.696, 1.343, 23.592], [0.333, 6.947, 19.559], [7.464, 6.873, 19.492], [7.265, 3.066, 17.866], [2.196, 9.038, 23.638], [2.196, 3.79, 23.645], [7.431, 7.448, 13.442], [2.24, 2.842, 19.716], [9.193, 3.786, 23.643], [0.449, 9.365, 21.822], [3.939, 1.392, 21.639], [3.532, 7.781, 12.22], [2.195, 6.595, 23.585], [9.2, 2.757, 19.506], [7.445, 1.388, 21.636], [0.43, 5.76, 17.854], [0.594, 3.109, 17.839], [5.701, 8.049, 19.837], [5.62, 2.809, 19.718], [5.639, 4.322, 18.15], [7.356, 8.376, 17.913], [3.934, 6.641, 21.621], [8.984, 9.584, 18.185], [0.448, 7.888, 23.206], [5.698, 9.034, 23.633], [2.196, 10.484, 22.119], [7.446, 9.361, 21.815], [2.151, 8.07, 19.578], [4.068, 8.268, 17.89], [3.944, 9.365, 21.822], [2.229, 9.453, 18.081], [0.446, 2.641, 23.226], [3.906, 1.683, 19.473], [9.197, 6.591, 23.574], [0.595, 1.688, 19.507], [9.196, 5.222, 22.106], [2.196, 5.228, 22.11], [3.915, 6.981, 19.609], [5.666, 0.267, 20.017], [5.699, 3.788, 23.644], [9.187, 3.09, 16.258], [2.166, 0.241, 19.954], [5.694, 6.594, 23.572], [0.448, 1.393, 21.639], [7.446, 2.639, 23.222], [2.146, 5.537, 19.915], [9.199, 0.269, 19.812], [9.195, 9.031, 23.632], [7.539, 5.598, 17.826], [9.182, 4.15, 18.036], [9.198, 10.478, 22.115], [3.958, 5.696, 18.107], [7.444, 6.634, 21.618], [2.238, 4.365, 18.113], [2.546, 4.874, 16.109], [0.615, 1.51, 14.737], [6.239, 8.78, 14.066], [5.485, 4.957, 16.071], [9.225, 0.261, 16.543], [6.264, 10.498, 14.758], [0.027, 1.675, 16.434], [3.94, 3.121, 17.815], [7.345, 6.32, 15.566], [9.363, 6.864, 15.755], [0.21, 8.492, 17.968], [7.535, 1.611, 15.993], [3.937, 3.567, 14.913], [5.676, 7.748, 15.461], [2.987, 1.242, 11.84], [0.413, 7.21, 16.473], [5.372, 9.457, 12.649], [2.009, 10.24, 11.559], [0.968, 0.612, 17.771], [3.844, 6.762, 16.164]]}, "structure_after_r2SCAN": {"cell_angstrom": [10.5, 10.5, 29.0], "elements": "O O Si Si Si Si O Si O O O Si O O O O O O O O Si Si Si Si O O O O O O O Si O O O O O O Si O Si O O O Si Si Si Si O O Si Si Si O O O Si O O O O O O Si Si Si O O O O O O Hf O O O Hf O Hf O O Hf Hf O Hf O O O O Hf O Hf Hf O O O O O O O O O O O O O O O O Hf O O Hf Hf O Hf O O O O Hf Hf Hf O Hf Hf Hf Hf O O O O O O Hf O O O O Hf Hf O O Hf O O Ga O O O Ga O Dy O O Dy Dy O Ga Ga O O O Dy", "tags": "01000011111001110101001001000010001001101101101111101111101100010011000011211122222122212221112211222121211111121222211212121221121122211211212111111111111111111111", "positions_angstrom": [[1.488, 1.186, 7.155], [3.861, 1.314, 10.353], [5.208, 3.607, 6.499], [2.001, 6.512, 8.72], [0.108, 1.765, 7.849], [2.524, 10.424, 6.929], [10.052, 3.864, 11.311], [7.823, 1.199, 11.876], [2.405, 5.504, 12.04], [4.129, 3.706, 12.628], [6.416, 1.335, 12.663], [10.142, 4.735, 8.149], [2.964, 9.984, 8.448], [10.173, 9.388, 10.258], [4.715, 9.314, 10.192], [8.942, 1.399, 13.162], [0.076, 7.246, 5.355], [0.869, 7.674, 12.077], [6.92, 10.474, 6.367], [5.38, 1.696, 14.938], [5.449, 0.636, 6.701], [6.545, 5.991, 6.64], [2.292, 7.039, 11.645], [3.738, 6.014, 6.364], [5.057, 3.62, 8.115], [8.189, 2.376, 10.886], [7.717, 6.801, 5.884], [5.443, 2.107, 6.022], [2.614, 6.814, 5.531], [1.752, 9.341, 5.997], [2.393, 7.239, 10.061], [5.653, 4.68, 9.178], [9.348, 0.839, 7.34], [1.266, 7.563, 7.724], [10.498, 9.936, 12.884], [9.539, 5.99, 7.328], [3.376, 6.123, 7.949], [3.734, 0.942, 13.311], [8.363, 4.051, 10.67], [9.103, 8.836, 6.47], [5.338, 0.574, 13.669], [0.313, 1.932, 9.466], [10.342, 3.314, 7.369], [1.019, 1.675, 11.967], [7.548, 6.888, 11.652], [9.23, 7.217, 6.284], [3.392, 4.346, 11.35], [10.542, 1.014, 13.168], [4.348, 4.98, 10.189], [8.994, 4.504, 9.234], [0.703, 2.875, 10.759], [4.172, 0.146, 9.326], [4.862, 8.471, 11.53], [8.014, 5.331, 11.836], [8.315, 7.656, 10.47], [5.964, 7.268, 11.434], [0.647, 9.21, 11.561], [7.96, 9.428, 8.564], [2.26, 3.332, 10.686], [7.894, -0.268, 11.166], [6.523, 4.466, 6.073], [3.907, 4.44, 5.936], [3.986, 0.092, 6.181], [8.561, 9.208, 10.062], [1.427, 7.761, 6.107], [8.323, 10.082, 7.138], [6.742, 4.104, 10.177], [7.148, 0.384, 17.374], [5.176, 6.732, 6.174], [1.083, 5.178, 8.76], [6.45, 5.825, 8.291], [5.37, 0.556, 8.321], [7.322, 1.702, 18.889], [5.708, 5.463, 19.223], [7.398, 4.067, 21.14], [9.068, 8.002, 19.106], [5.611, 9.458, 17.669], [1.993, 7.801, 15.621], [7.398, 7.848, 22.519], [0.403, 6.601, 20.937], [3.898, 4.072, 21.149], [5.649, 5.183, 21.423], [3.896, 7.85, 22.524], [9.143, 5.464, 19.216], [5.648, 10.439, 21.431], [0.398, 4.072, 21.149], [9.148, 1.302, 22.911], [3.852, 0.112, 17.312], [2.147, 1.306, 22.919], [3.898, 2.602, 22.543], [5.648, 1.304, 22.909], [0.283, 6.911, 18.885], [7.409, 6.83, 18.774], [7.253, 2.992, 17.248], [2.148, 8.999, 22.956], [2.148, 3.751, 22.962], [7.855, 7.501, 13.148], [2.185, 2.777, 19.083], [9.144, 3.747, 22.961], [0.401, 9.326, 21.139], [3.89, 1.353, 20.956], [3.596, 7.763, 12.29], [2.146, 6.556, 22.902], [9.169, 2.726, 18.848], [7.396, 1.349, 20.954], [0.432, 5.624, 17.287], [0.543, 2.999, 17.206], [5.649, 8.013, 19.105], [5.554, 2.729, 19.047], [5.583, 4.19, 17.496], [7.355, 8.338, 17.237], [3.886, 6.602, 20.938], [8.968, 9.543, 17.529], [0.4, 7.849, 22.524], [5.65, 8.995, 22.951], [2.148, 10.445, 21.436], [7.398, 9.322, 21.132], [2.122, 8.008, 18.808], [4.084, 8.136, 17.081], [3.896, 9.326, 21.139], [2.199, 9.269, 17.255], [0.398, 2.602, 22.543], [3.828, 1.554, 18.794], [9.149, 6.552, 22.891], [0.552, 1.58, 18.879], [9.148, 5.182, 21.423], [2.148, 5.189, 21.428], [3.905, 6.91, 18.887], [5.584, 0.191, 19.314], [5.651, 3.748, 22.962], [9.114, 3.156, 15.58], [2.154, 0.198, 19.336], [5.646, 6.555, 22.889], [0.4, 1.354, 20.956], [7.398, 2.6, 22.539], [2.146, 5.503, 19.275], [9.199, 0.216, 19.181], [9.147, 8.992, 22.949], [7.444, 5.508, 17.15], [9.132, 4.132, 17.374], [9.15, 10.439, 21.432], [3.927, 5.578, 17.417], [7.396, 6.595, 20.935], [2.189, 4.273, 17.53], [2.456, 4.684, 15.528], [0.898, 1.534, 14.414], [6.561, 8.532, 13.93], [5.461, 4.514, 15.446], [9.233, 0.274, 15.93], [6.41, 10.118, 14.763], [-0.005, 1.68, 15.953], [3.84, 2.976, 17.179], [7.432, 5.662, 14.733], [9.384, 6.239, 15.206], [0.123, 8.338, 17.187], [7.519, 1.567, 15.428], [3.772, 3.08, 14.617], [5.811, 7.131, 14.792], [2.764, 0.944, 11.733], [0.38, 6.941, 15.794], [5.382, 9.468, 12.743], [2.084, 9.827, 11.275], [0.929, 0.45, 17.184], [3.82, 6.486, 15.392]]}, "notes_on_the_results": {"known_limit": "Where our DFT code holds a lanthanide's 4f shell in the core, it uses pslibrary's PAW files with an added f projector. That projector was set by agreement with VASP, so a repeat in VASP isn't wholly independent. "}, "run_times": ["melt and quench of 2 cells with the learned potential PET-MAD, 64 runs (164 atoms): 2,379 to 7,115 s each on 4 vCPUs (AMD EPYC, Intel Xeon).", "r²SCAN relaxation in our DFT code, 128 runs (164 atoms): 133 to 1,207 s each on 16 vCPUs (AMD EPYC, Intel Xeon).", "HSE06 single point in our DFT code, 4 runs (164 atoms): 446 to 975 s each on 16 vCPUs (AMD EPYC, Intel Xeon)."]}